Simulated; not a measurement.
{"reaction": "AlMe2(NHMe) → AlMe2 + NHMe", "what": "Loss of NHMe from dimethyl(methylamido)aluminium as a radical, in the gas", "ligands": {"Me": "methyl", "NHMe": "methylamido"}, "about": "Each species is calculated as one uncharged molecule in vacuum, in its lowest form found, whatever its form in a real solid, liquid or vapour. Molecules are chosen to fill series, and some have never been made.", "series": ["Loss of NHMe from MMe2(NHMe) as a radical, in the gas", "Loss of X from AlMe2X as a radical, in the gas", "Loss of NHMe from Al(NHMe)Z2 as a radical, in the gas"], "method": {"program": "The DFT code, in Gaussian basis sets, with all electrons and scalar relativity (X2C).", "structures": "Shapes, conformers and spins were searched with the learned potential OrbMol-v2. The lowest few of each spin were then relaxed in PBE0-D3(BJ), which also gave the harmonic vibrations. That used x2c-TZVPPall on C and H, and the energies' basis on other atoms.", "energies": "Single points on those structures, each with a search for lower electronic states, in x2c-TZVPPall (quadruple zeta from K on) with added diffuse functions, and with no counterpoise correction. Open shells are unrestricted, and so is a singlet where that lowers it. Each species has the spin that is lowest in ωB97M-V, which is the main method. ωB97M(2) is a double hybrid.", "CCSD(T)": "On restricted Hartree–Fock orbitals, in x2c-TZVPPall, plus MP2's change on going to x2c-QZVPPall with added diffuse functions. Hf to Hg instead have cc-pwCVTZ-PP and cc-pwCVQZ-PP, with core potentials. The valence is correlated, with any shells just under it, and the rest is frozen. It isn't extrapolated to a complete basis.", "thermal_terms": "An ideal gas at 1 bar, of rigid rotors with PBE0-D3(BJ)'s unscaled harmonic vibrations. The entropy of modes under about 100 cm⁻¹ is damped by Grimme's formula. Only one conformer counts, so entropies and free energies of floppy molecules are rough. All the methods share these terms, and the spin–orbit shift.", "charges_and_bond_orders": "Intrinsic charges and spin populations come from the DFT code's own form of intrinsic atomic orbitals, and bond orders are Wiberg–Mayer indices in similar orbitals.", "spin_orbit_coupling": "Only degenerate radicals' first-order lowering is counted, from their PBE0 orbitals, or for a free atom from the DFT code's built-in PBE atom."}, "check_against_measurements": "This reaction counts as unchecked, as the check had too few cases like it. On 36 measured main-group bond enthalpies (nearly all to H, halogens or alkyls, and none of them to Ga or In), ωB97M-V is off by a mean of 10 kJ/mol (3.1%), and passes the marks that were set beforehand.", "check_of_the_search": "Of 139 random reactions that were searched again, with 2.5 times the effort and other random starts, 0 of 263 species and 2 of 32 saddles came out over 4 kJ/mol lower. The largest fall in a barrier was 41 kJ/mol (13%). The reaction enthalpies moved by a mean of 0.1 kJ/mol (0.04%). That leaves out 1 whose repeat hadn't ended.", "products_less_reactants": {"enthalpy_at_298_K_kJ_per_mol": {"ωB97M-V": 431.7, "PBE0-D3(BJ)": 402.6, "r²SCAN-D4": 396.8, "ωB97M(2)": 430.7, "CCSD(T)": 427.9}, "agreement": "The 5 values agree on its sign. They span 35 kJ/mol, or 8% of ωB97M-V's.", "its_parts_kJ_per_mol": {"ωB97M-V electronic energy": 446.9, "spin–orbit shift": 0.0, "PBE0-D3(BJ) zero-point energy": -18.0, "heating to 298 K": 2.8}, "PBE0-D3(BJ)_entropy_at_298_K_J_per_mol_K": 168, "ωB97M-V_Gibbs_energy_at_1_bar_kJ_per_mol": {"298 K": 382, "500 K": 347, "700 K": 313}, "D3(BJ)_dispersion's_part_of_PBE0's_value_kJ_per_mol": 6.6}, "the_broken_bond_in_PBE0-D3(BJ)": {"ligand": "NHMe", "distances_Å": {"Al–N": 1.776}, "bond_order": 0.95, "relaxed_force_constant_N_per_m": 377, "ligand's_intrinsic_charge_e": -0.39, "ligand's_Bader_charge_e": -0.81, "electronic_energy_to_part_the_unrelaxed_fragments_kJ_per_mol": 423, "their_relaxation_afterwards_kJ_per_mol": {"the rest": -2, "the ligand": -3}}, "ceilings_on_the_rate": {"method": "A rough ceiling, as no path was searched: the equilibrium constant, times the rate at which the two products would rejoin if every collision of hard spheres 5 Å across did so, and at most kT/h. A barrier to rejoining, a change of spin or the need to line up makes the real rate lower, perhaps by powers of ten. It's the forward rate alone, in the high-pressure limit, so a small molecule at a reactor's pressure can be far slower, and a surface far faster. The rates aren't checked against measurements, and an error of 10 kJ/mol changes one 8-fold at 300 °C. The methods share their entropies, whose error can be tenfold too, and isn't in the spread.", "200 °C": {"log10_of_the_rate_per_s": {"ωB97M-V": -28.9, "PBE0-D3(BJ)": -25.7, "r²SCAN-D4": -25.0, "ωB97M(2)": -28.8, "CCSD(T)": -28.5}, "spread_across_methods_in_powers_of_ten": 3.9, "in_ωB97M-V": {"set_by": "the products' parting", "ΔH_kJ_per_mol": 431, "log10_of_the_prefactor_of_exp(−ΔH/RT)_per_s": 18.7}}, "300 °C": {"log10_of_the_rate_per_s": {"ωB97M-V": -20.6, "PBE0-D3(BJ)": -18.0, "r²SCAN-D4": -17.4, "ωB97M(2)": -20.5, "CCSD(T)": -20.3}, "spread_across_methods_in_powers_of_ten": 3.2, "in_ωB97M-V": {"set_by": "the products' parting", "ΔH_kJ_per_mol": 430, "log10_of_the_prefactor_of_exp(−ΔH/RT)_per_s": 18.6}}, "400 °C": {"log10_of_the_rate_per_s": {"ωB97M-V": -14.8, "PBE0-D3(BJ)": -12.5, "r²SCAN-D4": -12.1, "ωB97M(2)": -14.7, "CCSD(T)": -14.5}, "spread_across_methods_in_powers_of_ten": 2.7, "in_ωB97M-V": {"set_by": "the products' parting", "ΔH_kJ_per_mol": 429, "log10_of_the_prefactor_of_exp(−ΔH/RT)_per_s": 18.5}}}, "species": [{"species": "AlMe2(NHMe)", "name": "dimethyl(methylamido)aluminium", "formula": "C3H10AlN", "spin": "singlet", "starts_relaxed": {"by the learned potential": 24, "by DFT, until clearly higher": 1}, "in_PBE0-D3(BJ)": {"bonds_to_the_centre": [{"ligand": "Me", "count": 2, "distances_Å": {"Al–C": 1.955}, "bond_order": 0.82, "relaxed_force_constant_N_per_m": 229, "ligand's_intrinsic_charge_e": -0.39}, {"ligand": "NHMe", "count": 1, "distances_Å": {"Al–N": 1.776}, "bond_order": 0.95, "relaxed_force_constant_N_per_m": 377, "ligand's_intrinsic_charge_e": -0.39}], "angles_degrees": {"C–Al–C": [124], "C–Al–N": [118]}, "centre's_charge_e": {"intrinsic": 1.16, "Bader": 2.33}, "dipole_moment_D": 0.45, "highest_filled_level_eV": -6.54, "orbital_gap_eV": 6.16, "zero_point_energy_kJ_per_mol": 329.1, "entropy_at_298_K_J_per_mol_K": 389, "strongest_harmonic_infrared_bands_[cm⁻¹,km/mol]": [[516, 68], [714, 118], [785, 168], [1155, 102], [3002, 107]], "atoms_Å": "Al 0.000 0.000 0.000; C 0.429 -0.638 -1.798; H -0.159 -1.517 -2.073; H 1.485 -0.909 -1.887; H 0.239 0.132 -2.552; C -1.322 -0.825 1.178; H -1.421 -0.306 2.134; H -2.312 -0.845 0.711; H -1.062 -1.865 1.393; C 1.892 2.202 -0.076; N 0.876 1.424 0.598; H 2.850 2.198 0.459; H 1.598 3.249 -0.215; H 2.079 1.789 -1.069; H 0.681 1.780 1.521"}}, {"species": "AlMe2", "name": "dimethylaluminium", "formula": "C2H6Al", "spin": "doublet", "⟨S²⟩_in_ωB97M-V": 0.751, "starts_relaxed": {"by the learned potential": 16, "by DFT, until clearly higher": 1}, "in_PBE0-D3(BJ)": {"bonds_to_the_centre": [{"ligand": "Me", "count": 2, "distances_Å": {"Al–C": 1.969}, "bond_order": 0.87, "relaxed_force_constant_N_per_m": 207, "ligand's_intrinsic_charge_e": -0.38}], "angles_degrees": {"C–Al–C": [118]}, "centre's_charge_e": {"intrinsic": 0.76, "Bader": 1.49}, "centre's_intrinsic_spin_population": 0.82, "dipole_moment_D": 0.43, "highest_filled_level_eV": -4.98, "orbital_gap_eV": 3.22, "zero_point_energy_kJ_per_mol": 182.5, "entropy_at_298_K_J_per_mol_K": 312, "strongest_harmonic_infrared_bands_[cm⁻¹,km/mol]": [[672, 60], [738, 74], [1185, 15], [3021, 20], [3096, 20]], "atoms_Å": "Al 0.000 0.000 0.000; C 1.318 0.238 1.444; H 0.907 0.658 2.362; H 1.767 -0.732 1.685; H 2.128 0.891 1.100; C 0.656 -0.666 -1.733; H 1.182 -1.616 -1.586; H -0.125 -0.820 -2.479; H 1.383 0.043 -2.143"}}, {"species": "NHMe", "name": "methylaminyl radical", "formula": "CH4N", "smiles": "C[NH]", "spin": "doublet", "⟨S²⟩_in_ωB97M-V": 0.754}], "run_times": ["search over shapes, conformers and spins, with the learned potential OrbMol-v2, 3 runs (6 to 15 atoms): 15 to 87 s each on 4 vCPUs (AMD EPYC).", "PBE0-D3(BJ) relaxations and vibrations, in the DFT code, 3 runs (6 to 15 atoms): 23 to 100 s each on 4 vCPUs (AMD EPYC).", "single points in four functionals, with PBE0's charges and bond orders, in the DFT code, 3 runs (6 to 15 atoms): 20 to 67 s each on 4 vCPUs (AMD EPYC).", "CCSD(T) in a triple-zeta basis, and MP2 in a quadruple-zeta one, in the DFT code (15 atoms): 42 s on 16 vCPUs (AMD EPYC).", "CCSD(T) in a triple-zeta basis, and MP2 in a quadruple-zeta one, in the DFT code (9 atoms): 18 s on 8 vCPUs (AMD EPYC).", "CCSD(T) in a triple-zeta basis, and MP2 in a quadruple-zeta one, in the DFT code (6 atoms): 11 s on 4 vCPUs (AMD EPYC).", "PBE0-D3(BJ) single points of the two unrelaxed fragments, in the DFT code (9 atoms): 8 s on 4 vCPUs (AMD EPYC)."]}